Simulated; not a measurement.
{"formula": "SiAs", "space_group": "C2/m", "property": "one free layer's structure and bands, and the energy to peel it off the crystal", "method": {"name": "r²SCAN+rVV10, with HSE06 for the gap that is marked so", "program": "dft", "known_error": "In our tests its exfoliation energies lay within the wide scatter of measurements for three crystals and 35% under the one measurement for a fourth, the gaps of 11 monolayers were on average a fifth narrower than tunnelling spectra give on a substrate (which itself narrows them), and the ionisation energies of three dichalcogenides were within 0.15 eV of the usual values on a substrate, so that with the narrow gaps their affinities came out 0.4 to 0.6 eV too large, while wide-gap BN's ionisation energy was 1.5 eV too small. Those tests were all without HSE06."}, "notes": ["Here k is in the reciprocal vectors of the layer's cell.", "The layer's values leave out spin–orbit coupling.", "The layer was relaxed with about 14 Å of vacuum between its images, keeping its symmetry, and wasn't tested for distortions or unstable vibrations. Its cell is converged to about 0.3% by its stress, with any steps made between relaxations in fixed cells.", "The space group and the ground state are the bulk crystal's, as are the sizes of the errors in the later notes, though their warnings about the method hold for the layer too.", "The remaining notes are on the crystal's structure and ground state.", "The gap in r²SCAN+rVV10 is typically 20 to 30% too narrow, by our tests."], "caution": "Some of these results are doubtful; see the notes after them.", "structure": {"free_layer": {"layer_group_in_its_standard_setting": "c2/m11", "cell": {"a": 3.657, "b": 10.719, "gamma": 99.82}, "columns": ["element", "x", "y", "height_Å"], "atoms": [["Si", 0.6811, 0.3622, -1.271], ["Si", 0.3215, 0.6431, -1.065], ["Si", 0.0533, 0.1066, -0.301], ["Si", 0.9467, 0.8934, 0.301], ["Si", 0.6785, 0.3569, 1.065], ["Si", 0.3189, 0.6378, 1.271], ["As", 0.2288, 0.4576, -2.401], ["As", 0.5716, 0.1432, -1.786], ["As", 0.8863, 0.7726, -1.733], ["As", 0.1137, 0.2274, 1.733], ["As", 0.4284, 0.8568, 1.786], ["As", 0.7712, 0.5424, 2.401]], "relaxed_in": "r²SCAN+rVV10"}, "bulk_crystal": {"cell": {"a": 16.239, "b": 3.67, "c": 9.635, "beta": 107.09}, "sites": [["Si", "4i", 0.0665, 0, 0.0901], ["Si", "4i", 0.2629, 0, 0.7063], ["Si", "4i", 0.368, 0, 0.5854], ["As", "4i", 0.0384, 0, 0.3218], ["As", "4i", 0.3342, 0, 0.3284], ["As", "4i", 0.3496, 0, 0.9523]], "relaxed_in": "r²SCAN+rVV10", "starting_structure": "a calculated one from the Open Quantum Materials Database"}}, "values": {"exfoliation_energy_meV_per_Å2": 16.3, "exfoliation_energy_meV_per_atom": 53, "layer_band_gap_eV": 2.02, "layer_gap_is_direct": false, "layer_least_direct_gap_eV": 2.15, "layer_valence_top_at": "k = (0, 0.5)", "layer_conduction_bottom_at": "Γ", "layer_band_gap_hse06_eV": 2.4, "layer_ionisation_energy_eV": 5.73, "layer_electron_affinity_eV": 3.7, "layer_magnetic_order": "none", "layer_thickness_between_outermost_nuclei_Å": 4.8, "layer_strain_when_freed_percent": {"least": -0.5, "greatest": -0.4}, "layer_spacing_in_the_crystal_Å": 7.04, "shortest_contact_between_layers_Å": 3.7}, "ground_state": {"method": "r²SCAN+rVV10", "program": "dft", "energy_above_hull_meV_per_atom": 0, "magnetic_order": "none"}, "notes_on_the_results": {"notes": ["Where the edges lie is less sure than the gap, since other valleys may come close.", "In HSE06, by the DFT code, at the same positions and without spin–orbit coupling, the layer's gap is 2.40 eV, indirect by 0.11 eV. The crystal's gap in HSE06 is 1.53 eV.", "The shortest contact between the crystal's layers is As–As, which may be partly a chemical bond, unlike those in the van der Waals crystals of our tests."]}, "run_times": {"this_property": ["r²SCAN+rVV10 single point, 5 runs (12 atoms): from 13 s (72 k-points) to 40 s (18 k-points, cell with vacuum) on 4 vCPUs, summing to 1.9 min.", "r²SCAN+rVV10 single point, 4 runs (12 atoms, 72 k-points): 5 to 13 s each on 16 vCPUs, summing to 39 s.", "r²SCAN+rVV10 relaxation in a fixed cell, 5 runs (12 atoms, 18 k-points, cell with vacuum): from 21 s to 38 s (both of those: 3 steps) on 16 vCPUs, summing to 2.5 min.", "r²SCAN+rVV10 single point with band energies, 2 runs (12 atoms, 21 k-points, cell with vacuum): 10 s (bands at 26 k-points) and 11 s (bands at 47 k-points) on 16 vCPUs (AMD EPYC).", "HSE06 single point with band energies (12 atoms, 20 k-points, bands at 3 k-points): 1.9 min on 32 vCPUs (AMD EPYC).", "HSE06 single point with band energies (12 atoms, 60 k-points, bands at 4 k-points): 79 s on 16 vCPUs (AMD EPYC).", "Together these used 2.4 vCPU-hours."]}}